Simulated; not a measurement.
{"conductor": "CuAl2 (θ phase)", "grain_boundary": "asymmetric 37° boundary (-4 -3 5)/(-1 0 1)", "series": ["Asymmetric high-angle grain boundaries in CuAl2 (θ phase)"], "method_of_the_energies": "Plane-wave PAW DFT in our DFT code, at 0 K, without vibrations or spin–orbit coupling. The periodic cell has 252 atoms, and two boundaries about 16 Å apart, which an inversion makes alike. r²SCAN relaxed its atoms (to 0.015 eV/Å, on a coarser mesh, and without the program's test for saddles) and its third vector. The energies are single points on a mesh of 80 k-points in the whole zone, in 2 layers along the normal, with a Gaussian smearing of 0.15 eV extrapolated to none, and with the search for lower electronic states on. Those in PBEsol and RPBE are on r²SCAN's structures, scaled evenly to each method's own bulk volume. The plane waves fade out smoothly around 450 eV in r²SCAN, 450 eV in PBEsol and 450 eV in RPBE. The boundary's energy is the excess over the perfect crystal, on the same k-points in the plane, so that much of their error cancels.", "method_of_the_resistance": "Landauer transmission at zero bias between two semi-infinite perfect crystals, from plane-wave PAW DFT in our DFT code, in r²SCAN, PBEsol and LAK (the meta-GGA of Lebeda, Aschebrock and Kümmel), all on one structure. The junction's potential comes from a slab of 366 atoms, with about 15 Å or more of each crystal, k-points that span 38 Å or more, a Gaussian smearing of 0.1 eV and no search for lower electronic states. Each crystal's potential comes from a bulk run of its own. The plane waves fade out smoothly around 450 eV in r²SCAN, 360 eV in PBEsol and 570 eV in LAK. The conductance per area, G, is averaged over the electrons' energies at 300 K, with the atoms at rest, and is summed over 42 inequivalent k-points in r²SCAN, on a fixed mesh of 10×8. With G₁ and G₂ the perfect crystals' ballistic conductances, the specific resistance is 1/G − (1/G₁ + 1/G₂)/2, a formula that takes the arriving electrons' directions to be randomised. 1 fΩ m² is 10⁻¹⁵ Ω m². The junction is one boundary of the periodic cell, cut midway to the next on each side, and not relaxed again. The program's second, refined self-consistent run was left out.", "structure_found_by": "Learned potentials only proposed the structures. 4 independent searches, and one more from their best, made 15,381 trials on the learned NEP89 and PET-MAD-XS, many with annealing, that varied the grains' slide and the boundary's number of atoms, and exchanged unlike atoms, at the crystal's own composition. The learned PET-MAD ranked the best, and another learned potential annealed the lowest again. r²SCAN relaxed 15 candidates, and this is the lowest that ended soundly, as the relaxation's mesh ranked them. No larger repeat was tried, and the search kept the boundary to a layer about 10 Å thick.", "tests": "These tests began from our usual meshes, which have a single layer of k-points along the normal. We tested one randomly drawn high-angle boundary in each of nine conductors, in r²SCAN. Grains about 1.7 times as thick changed the energy by at most 3%. Outside MoSi2, they changed the resistance by 4% in Cu and by under 2% in the rest. In six, 18 Å of each crystal in place of 11, and a finer sum over k-points, each changed the resistance by under 1%. MoSi2's changed by 7% with a longer slab and by 2% with a finer sum. Searches twice as long, from other seeds, changed the energy by at most 1.9% for eight boundaries in elemental metals and eight in compounds, but two of their resistances by 5 and 9%. For one boundary each in CoAl, RhAl, IrAl, NiSi and NiSi2, 22 Å of each crystal in place of 15 changed the resistance by at most 0.4%, though a crystal's potential had strayed by up to 0.5 eV. On 15 ordered grain boundaries in 11 conductors, 25 Å of each crystal in the slab changed the resistance by at most 0.5%. As a second code, SIESTA with TBtrans repeated 21 of our smaller general boundaries and faults in PBEsol, on the same structures and by the same formula. Of those, 9 had guests, and all were drawn at random. Our DFT code's whole resistance differed from SIESTA's by a median 0.9%, and by at most 19%.", "lab_check": "We found no usable measurement of the resistance of a boundary or fault in such a compound. On elemental metals' clean boundaries this method missed its lab check, as in earlier studies, since real polycrystals resisted up to several times as much. These energies haven't been compared with measurements.", "geometry": {"chosen": "At random, from the boundaries with unlike planes on the two sides that fit a small periodic cell, are turned by over 15° and lie over 10° from a symmetric one. It stands for a general boundary, but isn't a draw from a real film's.", "lower grain": {"plane": "(-4 -3 5)", "along_x": "[1 -3 -1]"}, "upper grain": {"plane": "(-1 0 1)", "along_x": "[-1 -3 -1]"}, "disorientation_deg": 37, "that_smallest_equivalent_rotation's_axis_from_the_boundary's_normal_deg": 39, "largest_strain_of_either_grain_in_the_plane_percent": 0.0, "r²SCAN_lattice_constants_A": [6.001, 6.001, 4.8]}, "doubts": ["Some of these results are doubtful; see the notes after them."], "energy_J_m2": {"r²SCAN": 0.39, "PBEsol": 0.43, "RPBE": 0.35}, "resistance": {"r²SCAN": {"specific_resistance_fOhm_m2": 0.637, "conductance_per_fOhm_m2": 0.6031, "perfect_crystal's_ballistic_conductance_per_fOhm_m2": {"lower grain": 0.977, "upper grain": 0.981}, "percent_of_channels_reflected": {"lower grain": 38.2, "upper grain": 38.5}, "percent_that_must_reflect_for_want_of_a_channel_at_the_same_wavevector_of_this_cell": {"lower grain": 4.0, "upper grain": 5.0}, "change_in_the_resistance_on_every_other_k_point_percent": 0.9}, "PBEsol": {"specific_resistance_fOhm_m2": 0.59, "conductance_per_fOhm_m2": 0.6328, "perfect_crystal's_ballistic_conductance_per_fOhm_m2": 1.01, "percent_of_channels_reflected": 37.4, "percent_that_must_reflect_for_want_of_a_channel_at_the_same_wavevector_of_this_cell": 4.5, "change_in_the_resistance_on_every_other_k_point_percent": 2.5}, "LAK": {"specific_resistance_fOhm_m2": 0.666, "conductance_per_fOhm_m2": 0.5859, "perfect_crystal's_ballistic_conductance_per_fOhm_m2": {"lower grain": 0.958, "upper grain": 0.963}, "percent_of_channels_reflected": {"lower grain": 38.9, "upper grain": 39.2}, "percent_that_must_reflect_for_want_of_a_channel_at_the_same_wavevector_of_this_cell": {"lower grain": 4.0, "upper grain": 5.0}, "change_in_the_resistance_on_every_other_k_point_percent": 0.1}}, "its_range_across_methods_as_percent_of_their_mean": 12.0, "resistivity_that_one_such_boundary_across_a_line_every_10_nm_would_add_uOhm_cm": {"r²SCAN": 6.37, "PBEsol": 5.9, "LAK": 6.66}, "resistance_over_that_of_a_wall_that_scatters_every_electron_at_random": {"r²SCAN": 0.62, "PBEsol": 0.6, "LAK": 0.64}, "copper_by_the_same_methods": {"of": "the mean of six asymmetric high-angle grain boundaries", "specific_resistance_fOhm_m2": {"r²SCAN": 0.185, "PBEsol": 0.184, "LAK": 0.19}, "this_one's_over_that": {"r²SCAN": 3.4, "PBEsol": 3.2, "LAK": 3.5}}, "another_form_of_this_boundary": {"about": "In r²SCAN, the highest form on which one of the searches ended, as the relaxation's mesh ranked them.", "energy_J_m2": 0.42, "specific_resistance_fOhm_m2": 0.582}, "the_boundary": {"about": "In r²SCAN, against the perfect crystal with as many atoms. An atom is disturbed if its dozen or so nearest neighbours lie, as a root mean square, over 0.24 Å from their places on either side, where one of the wrong element counts as missing.", "repeat's_area_A2": 115.3, "excess_volume_A3_per_A2": 0.06, "disturbed_atoms_per_nm2": 46.8, "thickness_of_their_layer_A": 7.8, "change_in_pairs_within_2.96_A_per_nm2": {"Al–Al": 33.0, "Al–Cu": 0.0, "Cu–Cu": 0.0}, "shortest_distances_A": {"Al–Al": {"here": 2.62, "in_the_bulk": 2.7}, "Al–Cu": {"here": 2.43, "in_the_bulk": 2.56}, "Cu–Cu": {"here": 2.3, "in_the_bulk": 2.4}}, "roomiest_hole's_distance_to_its_atoms_A": {"here": 2.18, "in_the_bulk": 1.85}}, "structure": {"repeat_in_the_plane_A": [[9.7878, 0.0, 0.0], [-1.7653, 11.7797, 0.0]], "lower_crystal": {"fills_the_heights_below_A": 0.0, "vectors_A": [[-9.7878, 0.0, 0.0], [1.7653, -11.7797, 0.0], [2.4283, -4.1604, 0.7497]], "atoms_A": [["Cu", 8.905, 2.068, 2.811], ["Cu", 8.317, 3.447, 4.685], ["Al", 5.854, 2.615, -0.086], ["Al", 10.117, 4.302, 3.085], ["Al", 8.947, 3.147, 0.494], ["Al", 7.023, 3.771, 2.504]]}, "atoms_between_A": [["Al", 2.17, 9.183, 0.066], ["Cu", 7.067, 4.834, 0.167], ["Al", 1.493, 4.47, 0.308], ["Al", 8.927, 3.144, 0.524], ["Cu", 3.386, 2.756, 0.611], ["Al", 6.506, 10.255, 0.619], ["Al", 4.598, 4.983, 0.802], ["Cu", 9.504, 0.702, 0.961], ["Al", 3.949, 0.307, 1.029], ["Al", -0.164, 10.781, 1.224], ["Cu", 4.058, 10.395, 1.289], ["Al", -0.826, 6.071, 1.412], ["Al", 7.052, 0.856, 1.6], ["Al", 4.6, 7.919, 1.677], ["Cu", 0.387, 8.322, 1.677], ["Cu", 6.498, 6.209, 1.983], ["Al", 2.266, 6.607, 2.006], ["Al", 7.72, 8.471, 2.213], ["Al", 1.581, 1.92, 2.223], ["Cu", 2.783, 4.14, 2.474], ["Al", 7.033, 3.79, 2.553], ["Al", 4.697, 2.433, 2.781], ["Cu", 8.91, 2.132, 2.871], ["Al", 2.255, 9.551, 2.884], ["Al", 0.319, 4.343, 3.123], ["Cu", 3.496, 11.758, 3.201], ["Al", 7.728, 11.438, 3.263], ["Al", 5.408, 10.038, 3.395], ["Cu", -0.187, 9.727, 3.535], ["Al", 4.677, 5.337, 3.551], ["Cu", 5.933, 7.564, 3.792], ["Al", 2.795, 0.148, 3.87], ["Al", 0.385, 7.272, 4.032], ["Al", 7.821, 5.945, 4.194], ["Cu", 2.24, 5.537, 4.356], ["Al", 7.094, 1.296, 4.398], ["Al", 3.413, 7.73, 4.47], ["Al", 2.827, 3.064, 4.82], ["Cu", 8.259, 3.574, 4.863], ["Al", 7.853, 8.758, 4.983], ["Al", 0.364, 1.82, 5.051], ["Cu", 4.651, 1.33, 5.125], ["Al", 5.749, 3.611, 5.356], ["Al", 3.466, 10.532, 5.399], ["Cu", -0.791, 11.199, 5.44], ["Cu", 5.414, 8.831, 5.652], ["Al", 0.972, 9.412, 5.836], ["Al", 0.441, 4.746, 5.874], ["Al", 6.49, 11.176, 5.875], ["Al", 5.599, 6.323, 5.95], ["Cu", 1.63, 7.005, 6.264], ["Al", 2.871, 0.501, 6.739], ["Al", 3.302, 5.076, 6.769], ["Al", 7.666, 5.062, 6.96], ["Al", -0.667, 7.307, 7.017], ["Al", 8.1, 2.372, 7.033], ["Cu", 1.632, 2.918, 7.089], ["Cu", 4.141, 2.69, 7.148], ["Al", 6.009, 0.756, 7.154], ["Al", 3.682, 7.916, 7.206], ["Cu", 8.221, 9.797, 7.225], ["Cu", 4.917, 10.068, 7.522], ["Al", 0.275, 0.638, 7.631], ["Al", 6.515, 8.006, 7.943], ["Al", 2.473, 10.343, 8.051], ["Cu", 1.083, 5.457, 8.184], ["Al", 5.551, 5.491, 8.747], ["Al", 1.319, 8.024, 8.837], ["Al", 0.105, 3.318, 8.99], ["Cu", 7.474, 3.879, 9.114], ["Al", 6.812, 10.609, 9.117], ["Cu", 3.244, 6.333, 9.116], ["Cu", 1.966, 1.498, 9.16], ["Al", 4.395, 1.235, 9.178], ["Cu", -1.131, 8.558, 9.236], ["Al", 3.145, 3.784, 9.319], ["Al", 0.101, 10.77, 9.448], ["Cu", 4.365, 11.19, 9.451], ["Al", 8.724, 6.073, 9.543], ["Al", 7.475, 1.481, 9.66], ["Al", 4.415, 8.654, 9.704], ["Al", 1.363, 5.515, 10.744], ["Al", 6.786, 7.871, 10.775], ["Al", 0.088, 0.802, 10.783], ["Al", 5.5, 3.25, 10.794], ["Al", 2.447, 10.339, 10.879], ["Cu", 6.858, 5.323, 11.035], ["Cu", 2.572, 7.711, 11.066], ["Cu", 1.389, 2.97, 11.085], ["Cu", 8.089, 10.035, 11.152], ["Cu", 5.587, 0.726, 11.285], ["Al", 4.391, 5.921, 11.377], ["Al", 0.113, 8.276, 11.423], ["Al", 8.656, 3.557, 11.423], ["Al", 3.091, 1.224, 11.553], ["Al", 5.597, 10.67, 11.618], ["Al", 8.738, 6.132, 12.596], ["Al", 3.232, 3.839, 12.656], ["Al", 4.447, 8.476, 12.657], ["Al", 0.186, 10.851, 12.66], ["Al", 7.506, 1.507, 12.714], ["Cu", 0.761, 4.363, 12.944], ["Cu", 6.275, 6.716, 12.944], ["Cu", 2.005, 9.074, 12.985], ["Cu", 7.532, 11.457, 13.02], ["Cu", 5.01, 2.083, 13.079], ["Al", 2.069, 6.543, 13.296], ["Al", 6.317, 4.227, 13.33], ["Al", 7.57, 8.891, 13.338], ["Al", 0.815, 1.85, 13.343], ["Al", 3.291, 11.29, 13.418], ["Al", 0.14, 8.27, 14.497], ["Al", 8.661, 3.587, 14.525], ["Al", 4.388, 5.946, 14.525], ["Al", 5.659, 10.645, 14.54], ["Al", 3.136, 1.255, 14.574], ["Cu", 0.183, 5.743, 14.815], ["Cu", 5.689, 8.096, 14.842], ["Cu", 1.412, 10.466, 14.86], ["Cu", 8.708, 1.066, 14.886], ["Cu", 4.441, 3.45, 14.918], ["Al", 7.494, 6.308, 15.158], ["Al", 1.981, 3.993, 15.201], ["Al", 3.221, 8.673, 15.207], ["Al", -1.041, 11.057, 15.225], ["Al", 6.242, 1.661, 15.268]], "upper_crystal": {"fills_the_heights_above_A": 15.805, "vectors_A": [[-4.2682, 2.3559, 0.0], [-1.2514, -4.7119, 0.0], [-1.1768, 2.7572, 3.7484]], "atoms_A": [["Cu", -0.997, 8.519, 18.616], ["Cu", -1.586, 9.897, 20.491], ["Al", -4.635, 6.963, 17.082], ["Al", -1.04, 11.052, 18.276], ["Al", -2.209, 8.923, 16.402], ["Al", -3.466, 9.092, 18.957]]}}, "notes_on_the_results": {"doubts": ["Fewer than two of the independent searches ended on a form that r²SCAN puts within 0.03 J/m² of this one, so a lower one may well exist.", "On the relaxation's coarser mesh, r²SCAN's energy is 6% lower.", "In r²SCAN another form, within 0.02 J/m² of this one, resists 9% less."]}, "run_times": ["r²SCAN relaxation of the bulk, in our DFT code (6 atoms): 52 s on 16 vCPUs (AMD EPYC).", "search for the boundary's low forms, on the learned potentials NEP89, PET-MAD-XS and PET-MAD, 5 runs: 5,456 to 6,041 s each on 32 vCPUs (AMD EPYC, Intel Xeon).", "anneals by molecular dynamics, and relaxations with a learned potential, and not DFT, 2 runs (252 to 258 atoms): 596 to 619 s each on one shared H100.", "r²SCAN relaxation of a form of the boundary, in our DFT code, 14 runs (252 atoms): 9 to 14 s each on one H200.", "r²SCAN single points of the grains' perfect crystals, in our DFT code (6 atoms): 6 s on one H200.", "r²SCAN relaxation of a form of the boundary, in our DFT code (252 atoms): 13 s on one H100.", "r²SCAN single point of the bicrystal, in our DFT code, 2 runs (252 atoms): 78 to 88 s each on one H100.", "r²SCAN single points of the grains' perfect crystals, in our DFT code (6 atoms): 255 s on 16 vCPUs (Intel Xeon).", "PBEsol relaxation of the bulk, in our DFT code (6 atoms): 36 s on 16 vCPUs (AMD EPYC).", "PBEsol single point of the bicrystal, in our DFT code (252 atoms): 51 s on one H100.", "PBEsol single points of the grains' perfect crystals, in our DFT code (6 atoms): 13 s on one H100.", "RPBE relaxation of the bulk, in our DFT code (6 atoms): 35 s on 16 vCPUs (AMD EPYC).", "RPBE single point of the bicrystal, in our DFT code (252 atoms): 56 s on one H100.", "RPBE single points of the grains' perfect crystals, in our DFT code (6 atoms): 21 s on one H100.", "r²SCAN transmission in our DFT code, 2 runs (366 atoms): 116 to 120 s each on one H200.", "PBEsol transmission in our DFT code (366 atoms): 90 s on one H200.", "LAK transmission in our DFT code (366 atoms): 195 s on one H200."]}